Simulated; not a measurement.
{"formula": "K2AgCl4", "space_group": "P4/mmm", "property": "band gap", "method": {"name": "HSE06, without phonons or spin–orbit coupling", "program": "dft", "known_error": "We have no test on such magnets, and in our tests on 44 magnetic insulators of 3d metals HSE06 missed the measured gap by 0.7 eV on average."}, "notes": ["Whether the gap is direct is judged in the zone of the magnetic cell, which is twice as large as the crystal's primitive cell and folds its bands.", "The remaining notes are on the crystal's structure and ground state.", "r²SCAN+rVV10 can choose the wrong magnetic order, or give one to a crystal that really has none."], "values": {"band_gap_eV": 1.65, "gap_type": "indirect", "least_direct_gap_eV": 1.69, "sizes_of_the_largest_moments_within_atomic_spheres_μB": {"Ag": 0.38, "Cl": 0.13}}, "structure": {"cell": {"a": 7.179, "c": 3.942}, "sites": [["K", "2e", 0, 0.5, 0.5], ["Ag", "1a", 0, 0, 0], ["Cl", "4j", 0.2397, 0.2397, 0]], "relaxed_in": "r²SCAN+rVV10", "starting_structure": "a calculated one, made by putting other elements into a structure from the Materials Project or the Crystallography Open Database and relaxing it with the learned potential PET-OMat"}, "ground_state": {"method": "r²SCAN+rVV10", "program": "dft", "energy_above_hull_meV_per_atom": 33, "band_gap_eV": 0.66, "magnetic_order": "antiferromagnetic"}, "run_times": {"this_property": ["HSE06 single point with band energies (14 atoms, 3×3×3 k-mesh, bands at 8 k-points, spin-polarised): 29 s on 16 vCPUs (AMD EPYC)."]}}